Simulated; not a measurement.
{"formula": "C8H14N2O7", "space_group": "P-1", "property": "effective masses", "method": {"name": "r²SCAN+rVV10 without spin–orbit coupling or phonons, as the bare bands' conductivity masses, averaged over each edge's carriers at 300 K", "program": "The DFT code and BoltzTraP2 26.3.1"}, "notes": ["A carrier's mass is the harmonic mean over directions.", "The distance to the next band is the least at one k-point, among the states within 0.1 eV of the edge.", "A density-of-states mass gives the effective density of states at 300 K, and can lie under the conductivity mass where a band isn't parabolic.", "Values are capped at 50 mₑ. A heavier mass is only rough, and the interpolation's noise can make it far too light.", "Coordinates of k are in the reciprocal axes of the conventional cell.", "The remaining notes are on the crystal's structure and ground state.", "In a crystal of molecules, the gap in r²SCAN+rVV10 was typically 35 to 45% narrower than by G₀W₀ in our tests."], "values": {"electron_mass_mₑ": 25, "electron_masses_by_direction_mₑ": {"at 16° from a": 14, "at 19° from the normal to the ac plane": 28, "at 15° from the normal to the ab plane": "over 50"}, "electron_density_of_states_mass_mₑ": 15, "effective_density_of_conduction_states_at_300_K_per_cm3": 1.5e+21, "conduction_bottom_at": "near k = (0.17, 0.51, 0.07)", "distance_to_the_next_conduction_band_eV": 0.01, "hole_mass_mₑ": 4.9, "hole_masses_by_direction_mₑ": {"at 5° from a": 2.0, "at 5° from the normal to the ac plane": 8.4, "normal to the ab plane": "over 50"}, "hole_density_of_states_mass_mₑ": 6.0, "effective_density_of_valence_states_at_300_K_per_cm3": 3.6e+20, "valence_top_at": "zone-boundary point k = (0.5, 0, 0)", "distance_to_the_next_valence_band_eV": 0.24}, "structure": {"cell": {"a": 7.204, "b": 7.552, "c": 10.054, "alpha": 88.03, "beta": 71.32, "gamma": 81.2}, "sites": [["C", "2i", 0.1151, 0.1399, 0.3432], ["C", "2i", 0.1633, 0.1949, 0.8471], ["C", "2i", 0.1928, 0.3017, 0.3677], ["C", "2i", 0.2117, 0.3796, 0.8699], ["C", "2i", 0.2702, 0.5034, 0.4876], ["C", "2i", 0.2797, 0.4252, 0.2758], ["C", "2i", 0.3203, 0.8955, 0.7385], ["C", "2i", 0.3613, 0.0726, 0.7828], ["H", "2i", 0.0438, 0.8516, 0.6024], ["H", "2i", 0.0931, 0.7918, 0.1887], ["H", "2i", 0.0858, 0.1441, 0.9505], ["H", "2i", 0.14, 0.1228, 0.2314], ["H", "2i", 0.1326, 0.2921, 0.5938], ["H", "2i", 0.1728, 0.6328, 0.8239], ["H", "2i", 0.1904, 0.0198, 0.3786], ["H", "2i", 0.2882, 0.5779, 0.5711], ["H", "2i", 0.2911, 0.8023, -0.0116], ["H", "2i", 0.3081, 0.4362, 0.1641], ["H", "2i", 0.3954, 0.6584, 0.3196], ["H", "2i", 0.4392, 0.7326, 0.0696], ["H", "2i", 0.4364, 0.0463, 0.862], ["H", "2i", 0.4975, 0.105, 0.5793], ["O", "2i", 0.05, 0.1972, 0.7556], ["O", "2i", 0.1239, 0.5109, 0.8142], ["O", "2i", 0.2259, 0.805, 0.8404], ["O", "2i", 0.3136, 0.8094, 0.0795], ["O", "2i", 0.328, 0.3973, 0.9333], ["O", "2i", 0.3757, 0.853, 0.6124], ["O", "2i", 0.4814, 0.1613, 0.6691], ["N", "2i", 0.1885, 0.3549, 0.4989], ["N", "2i", 0.3257, 0.5483, 0.3532]], "relaxed_in": "r²SCAN+rVV10", "starting_structure": "a measured one from the Crystallography Open Database"}, "ground_state": {"method": "r²SCAN+rVV10", "program": "dft", "energy_above_hull_meV_per_atom": 153, "magnetic_order": "none"}, "notes_on_the_results": {"notes": ["Electrons, whose edge lies at a point near k = (0.17, 0.51, 0.07): 13.7 mₑ at 16° from a, 27.9 at 19° from the normal to the ac plane and 82 at 15° from the normal to the ab plane, with a harmonic mean of 24.8. Their density-of-states mass, with all bands and valleys, is 15.5 mₑ. At the edge's own wavevector, the next band lies 0.08 eV higher. Among the states within 0.1 eV of the edge, that vertical distance falls to about 0.01 eV.", "Holes, whose edge lies at the zone-boundary point k = (0.5, 0, 0): 2.04 mₑ at 5° from a, 8.45 at 5° from the normal to the ac plane and 660 normal to the ab plane, with a harmonic mean of 4.92. Their density-of-states mass, with all bands and valleys, is 5.96 mₑ. At the edge's own wavevector, the next band lies 0.45 eV lower. Among the states within 0.1 eV of the edge, that vertical distance falls to about 0.24 eV."], "on_the_method": {"known_error": "We have no test on crystals of molecules or on bands as narrow as its electrons' and holes', whose masses depend strongly on the functional, and whose real carriers often hop as small polarons."}}, "run_times": {"this_property": ["r²SCAN+rVV10 single point with band energies, 6 runs (62 atoms, 18 k-points): from 12 s (bands at 70 k-points) to 53 s (bands at 296 k-points) on 16 vCPUs, summing to 3.2 min.", "BoltzTraP2, band interpolation and Boltzmann transport (62 atoms, 8 bands, 387 irreducible k-points): 7 s on 4 vCPUs (AMD EPYC).", "Together these used 52 vCPU-minutes."]}}